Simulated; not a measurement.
{"formula": "CdSe", "space_group": "P6_3mc", "property": "a dopant's or impurity's charge states, levels and formation energy", "of": {"defect": "Au on Cd's site"}, "series": ["Guests on Cd's site in CdSe (P6_3mc)", "Au on Cd's site in different crystals"], "results": {"r²SCAN+rVV10": {"method": {"name": "r²SCAN+rVV10 supercell at one k-point, searched from several starting structures in PBEsol, corrected for its size, and set against HSE06's band edges, with the energies of the states that are stable or nearly so from a larger supercell of 96 atoms at four k-points", "program": "VASP 6.6.1 for the supercells and the alignment of the band edges, and our DFT code for the host's permittivities, gap in HSE06 and competing phases, with our own scripts for the search, the relaxations and the size correction", "known_error": "As it's run here, against 33 measured levels of 4d and 5d metals on a site (21 in Si or Ge), this method was 0.18 eV off on average, or 14% of the gap (35% at worst), and mostly too high, where guessing mid-gap is 26% off. Any that it didn't find in the gap (5) count as at its edge. That passed our mark. As it's run here, 23 levels of single acceptors were 0.20 eV from measured ones on average, or 48% of their mean depth, and mostly too deep. It gave no value for 1 more, which may be the harder ones. The tests of the method as it's run here weren't blind: the calculation, and our rules for which values count, were refined after results on those cases had been seen, though nothing was fitted to them. With earlier builds and no larger supercell, a blind test missed our pass mark on 15 acceptors, whose depths were 0.20 eV from measured ones on average (75% of the mean depth), and mostly too large. Localised holes have come out as much as 0.8 eV too deep, which for Zn in Ga₂O₃ was 108% of the measured depth. Formation energies were checked only for 8 interstitial 3d metals in Si, and were 0.43 eV (16%) from measured ones on average, and mostly too low.", "formation_energies": "They are VASP's, all raised by 0.09 eV, which is our DFT code's difference from it on single points at a charge of −1, each with its own elements. That is because VASP's PAW files here are lighter."}, "values": {"host_band_gap_in_HSE06_eV": 1.58, "stable_charges": [0, -1], "further_charges_may_be_stable": true, "transition_levels": [{"charges": "0/-1", "rests_on": "the carrier's orbital in the distorted cell without it, which avoids self-interaction", "above_valence_band_eV": 0.93, "below_conduction_band_eV": 0.65, "kind": "hole localised at the defect"}], "formation_energy_with_fermi_level_at_valence_band_top_eV": {"+3": 2.14, "+2": 1.86, "0": 1.24, "-1": 2.17}, "formation_energy_with_fermi_level_in_mid_gap_eV": 1.24, "growth_for_these_energies": {"favours_the_defect": "most", "chemical_potentials_from_elements_at_0_K_eV": {"Au": 0.0, "Cd": -1.27}, "in_equilibrium_with": ["solid AuSe from the Materials Project"]}, "unpaired_electrons": {"0": 1, "-1": 0}}, "bader_charges": {"method": "Bader's partition of r²SCAN+rVV10's density in our DFT code, on VASP's structures and spins, in units of e. They are usually much smaller than formal charges.", "by_the_cell's_charge": {"−1": {"guest": 0.02, "atom_that_it_replaces": 0.82, "nearest_neighbours": [{"element": "Se", "count": 4, "mean_charge": -0.71, "in_the_perfect_crystal": -0.82}]}}}, "second_code": {"method": "Our DFT code repeated the stable states in r²SCAN+rVV10 as single points on VASP's structures and spins, with its own PAW files and its own energies of the elements. It then searched each for a lower electronic state, with the spin free and the atoms held. The structures, the band edges, any change in a larger supercell and any hydrogen-like estimate are taken from the first calculation, so those aren't checked. For a localised carrier only the closed shell at its structure was repeated, since its energy is taken from that.", "levels_above_valence_band": {"(0/−1)": {"VASP_eV": 0.93, "dft_eV": 0.93, "difference_as_percent_of_the_gap": 0.0}}, "formation_energy_from_the_elements_in_mid_gap": {"VASP_eV": 2.43, "dft_eV": 2.51, "difference_as_percent": 3.5}, "search_by_charge": {"−1": "It found no state more than 0.05 eV lower."}}}, "HSE06": {"method": {"name": "HSE06 supercell at one k-point, with the atoms relaxed from where r²SCAN+rVV10 left them after a search in PBEsol, and corrected for its size, with r²SCAN+rVV10's changes of energy in a larger supercell of 96 atoms at four k-points", "program": "Our DFT code, after the semilocal runs in VASP 6.6.1, with our own scripts for the search, the relaxations and the size correction", "known_error": "As it's run here, against 33 measured levels of 4d and 5d metals on a site (21 in Si or Ge), this method was 0.12 eV off on average, or 10% of the gap (32% at worst), and mostly too high, where guessing mid-gap is 26% off. Any that it didn't find in the gap (6) count as at its edge. That passed our mark. As it's run here, 22 levels of single acceptors were 0.12 eV from measured ones on average, or 29% of their mean depth. It gave no value for 2 more, which may be the harder ones. The tests of the method as it's run here weren't blind: the calculation, and our rules for which values count, were refined after results on those cases had been seen, though nothing was fitted to them. It usually binds a localised hole less deeply than the study in r²SCAN does."}, "values": {"host_band_gap_eV": 1.58, "stable_charges": [0, -1], "further_charges_may_be_stable": true, "transition_levels": [{"charges": "0/-1", "above_valence_band_eV": 0.69, "below_conduction_band_eV": 0.89}], "capture_of_a_carrier": {"charge_before": 0, "captures": "electron", "zero_phonon_line_eV": 0.89, "relaxation_energy_eV": 0.2, "mean_phonon_energy_meV": 19, "huang_rhys_factor": 10.3, "classical_barrier_to_nonradiative_capture_eV": 0.6, "emission_peak_if_radiative_eV": 0.69, "emission_width_at_300_K_eV": 0.24}}}, "DD-RSH-CAM": {"method": {"name": "DD-RSH-CAM supercell at one k-point, with the atoms relaxed from where r²SCAN+rVV10 left them after a search in PBEsol, and corrected for its size, with r²SCAN+rVV10's changes of energy in a larger supercell of 96 atoms at four k-points", "program": "Our DFT code, after the semilocal runs in VASP 6.6.1, with our own scripts for the search, the relaxations and the size correction", "known_error": "As it's run here, against 31 measured levels of 4d and 5d metals on a site (21 in Si or Ge), this method was 0.17 eV off on average, or 13% of the gap (32% at worst), and mostly too high, where guessing mid-gap is 25% off. Any that it didn't find in the gap (6) count as at its edge. That passed our mark. It gave no value for 2 more. As it's run here, 20 levels of single acceptors were 0.53 eV from measured ones on average, or 122% of their mean depth, and mostly too deep. We count that as a miss. It gave no value for 4 more, which may be the harder ones. The tests of the method as it's run here weren't blind: the calculation, and our rules for which values count, were refined after results on those cases had been seen, though nothing was fitted to them. Localised holes have come out over 1 eV too deep, which for Li in MgO is over 150% of the measured depth."}, "values": {"host_band_gap_eV": 2.1, "stable_charges": null, "transition_levels": [{"charges": "+2/0", "above_valence_band_eV": null, "below_conduction_band_eV": null}, {"charges": "0/-1", "above_valence_band_eV": null, "below_conduction_band_eV": null}]}}}, "formation_energy_from_the_elements_in_mid_gap": {"about": "The guest comes from its element at 0 K, and any atom that it replaces returns to its own, so no compound limits their chemical potentials. The Fermi level is in the middle of HSE06's gap, and each method has its own lowest charge there. The elements have r²SCAN's structures and magnetic orders in each method, but for weak moments and moves worth under 0.05 eV, and any change that r²SCAN found in a larger supercell is added in each. Unless it's noted otherwise, the r²SCAN and rev-vdW-DF2 values are VASP's, shifted by our DFT code's difference from it on single points in r²SCAN. The HSE06 value comes from the same code and supercells as its levels, with no dispersion forces. The rev-vdW-DF2 value comes from single points in VASP on r²SCAN's structures and spins, at each charge within 0.5 eV of the lowest in r²SCAN. HSE06's and rev-vdW-DF2's formation energies haven't been checked against measurements. The charge in mid-gap is 0 in r²SCAN+rVV10, −1 in HSE06.", "r²SCAN+rVV10": {"program": "VASP, shifted towards our DFT code", "charge": 0, "energy_eV": 2.51}, "HSE06": {"program": "our DFT code", "charge": -1, "energy_eV": 2.46, "by_charge_with_fermi_level_at_valence_band_top_eV": {"0": 2.56, "−1": 3.25}}, "rev-vdW-DF2": {"no_value": "In r²SCAN the state in mid-gap has a localised carrier that this functional isn't expected to hold, so it wasn't run."}, "agreement": {"on_the_sign": "they agree", "spread_eV": 0.05, "spread_as_percent_of_the_mean_size": 2}}, "explaining_quantities": {"about": "These are for the first supercell, and the charges that came out stable, except those whose energy is only an estimate. Each functional relaxes from the last one's structure, and stops once it's predicted to gain under 8 meV more (16 in r²SCAN, after its first step), so distances may be a few hundredths of an Å off its own minimum, or still the last one's. One k-point can split bonds that should be equal, by as much as 6% for a soft centre in a narrow gap, and so a splitting of that size doesn't show a real distortion. A guest's move off its site may be false too. Orbitals are Kohn–Sham ones at the supercell's one k-point, which misses the band edges, and count from that functional's own valence-band top with no correction for the cell's charge, so they aren't transition levels. The nearest atoms needn't all be bonded.", "host_band_edges_on_r²SCAN+rVV10's_structure_with_the_mean_potentials_aligned": {"r²SCAN+rVV10": {"valence_band_top_eV": 0.0, "conduction_band_bottom_eV": 1.07}, "HSE06": {"valence_band_top_eV": -0.29}}, "host_static_permittivity_in_r²SCAN_principal_values": [9.4, 9.4, 9.9], "r²SCAN+rVV10": {"moments_and_shares": "within VASP's atomic spheres", "nearest_atoms_of_the_replaced_atom_Å": {"Se": [2.64, 2.64, 2.64, 2.65]}, "by_charge": {"0": {"nearest_atoms_Å": {"Se": [2.57, 2.59, 2.59, 2.6]}, "guest_off_its_site_Å": 0.07, "largest_move_of_a_host_atom_Å": 0.14, "percent_of_the_trapped_carrier_on_the_guest": 42}, "-1": {"no_atom_moved_in_this_functional": true, "nearest_atoms_Å": {"Se": [2.57, 2.58, 2.59, 2.59]}, "guest_off_its_site_Å": 0.05, "largest_move_of_a_host_atom_Å": 0.08, "the_cell's_moment_μB": 0, "highest_filled_orbital": {"percent_on_the_guest": 39}, "lowest_empty_orbital": {"eV": 2.22, "percent_on_the_guest": 3}}}}, "HSE06": {"moments_and_shares": "Hirshfeld's and Voronoi's, in our DFT code", "nearest_atoms_of_the_replaced_atom_Å": {"Se": [2.64, 2.64, 2.64, 2.65]}, "by_charge": {"0": {"no_atom_moved_in_this_functional": true, "nearest_atoms_Å": {"Se": [2.57, 2.59, 2.59, 2.6]}, "guest_off_its_site_Å": 0.07, "largest_move_of_a_host_atom_Å": 0.14, "the_cell's_moment_μB": 1, "moment_on_the_guest_μB": 0.28, "highest_filled_orbital": {"eV": 0.05, "percent_on_the_guest": 15}, "lowest_empty_orbital": {"eV": 0.73, "percent_on_the_guest": 28}}, "-1": {"nearest_atoms_Å": {"Se": [2.6, 2.62, 2.62, 2.63]}, "guest_off_its_site_Å": 0.06, "largest_move_of_a_host_atom_Å": 0.07, "the_cell's_moment_μB": 0, "highest_filled_orbital": {"eV": 0.37, "percent_on_the_guest": 25}, "lowest_empty_orbital": {"eV": 2.74, "percent_on_the_guest": 2}}}}, "DD-RSH-CAM": {"moments_and_shares": "Hirshfeld's and Voronoi's, in our DFT code", "nearest_atoms_of_the_replaced_atom_Å": {"Se": [2.64, 2.64, 2.64, 2.65]}, "by_charge": {"+2": {"is_settled": false, "nearest_atoms_Å": {"Se": [2.43, 2.43, 2.56, 3.52]}, "guest_off_its_site_Å": 1.11, "largest_move_of_a_host_atom_Å": 1.77, "the_cell's_moment_μB": 1, "moment_on_the_guest_μB": 0.28, "highest_filled_orbital": {"eV": -0.11, "percent_on_the_guest": 16}, "lowest_empty_orbital": {"eV": 1.48, "percent_on_the_guest": 27}}, "0": {"is_settled": false, "no_atom_moved_in_this_functional": true, "nearest_atoms_Å": {"Se": [2.57, 2.59, 2.59, 2.6]}, "guest_off_its_site_Å": 0.07, "largest_move_of_a_host_atom_Å": 0.14, "the_cell's_moment_μB": 1, "moment_on_the_guest_μB": 0.27, "highest_filled_orbital": {"eV": 0.03, "percent_on_the_guest": 13}, "lowest_empty_orbital": {"eV": 1.12, "percent_on_the_guest": 26}}, "-1": {"is_settled": false, "nearest_atoms_Å": {"Se": [2.61, 2.63, 2.63, 2.64]}, "guest_off_its_site_Å": 0.06, "largest_move_of_a_host_atom_Å": 0.07, "the_cell's_moment_μB": 0, "highest_filled_orbital": {"eV": 0.32, "percent_on_the_guest": 20}, "lowest_empty_orbital": {"eV": 3.27, "percent_on_the_guest": 2}}}}}, "structure": {"host": {"relaxed_in": "r²SCAN+rVV10", "relaxed_by": "our DFT code", "cell": {"a": 4.316, "c": 7.043}, "sites": [["Cd", "2b", "1/3", "2/3", 0], ["Se", "2b", "1/3", "2/3", 0.3757]], "starting_structure": "a measured one from the Crystallography Open Database"}, "defect_in_r²SCAN+rVV10": {"supercell_vectors_Å": [[8.633, 0.0, -7.043], [-4.316, 7.476, -7.043], [4.316, 7.476, 7.043]], "the_16_nearest_atoms_from_the_guest_by_charge_Å": {"0": [["Se", -2.06, -1.18, -0.98], ["Se", 2.03, -1.3, -0.94], ["Se", 0.01, 0.03, 2.59], ["Se", -0.12, 2.42, -0.93], ["Cd", 4.2, -0.03, -0.07], ["Cd", 2.06, 3.68, -0.07], ["Cd", -2.13, -3.69, -0.07], ["Cd", -2.14, -1.22, 3.48], ["Cd", 2.13, -1.25, 3.48], ["Cd", -4.27, 0.01, -0.06], ["Cd", -0.02, 2.49, 3.49], ["Cd", 2.14, -3.78, -0.07], ["Cd", -0.03, 2.49, -3.56], ["Cd", -2.21, 3.75, -0.05], ["Cd", 2.14, -1.25, -3.58], ["Cd", -2.13, -1.22, -3.63]], "-1": [["Se", 0.01, 0.01, 2.57], ["Se", -2.1, -1.21, -0.91], ["Se", 2.1, -1.21, -0.92], ["Se", -0.01, 2.42, -0.93], ["Cd", -2.11, -1.21, 3.48], ["Cd", 2.13, -1.21, 3.48], ["Cd", -2.15, -3.68, -0.06], ["Cd", 4.26, -0.02, -0.07], ["Cd", 2.1, 3.71, -0.08], ["Cd", 0.03, 2.47, 3.48], ["Cd", -4.27, -0.01, -0.06], ["Cd", 2.16, -3.69, -0.08], ["Cd", -2.11, 3.72, -0.06], ["Cd", -2.15, -1.24, -3.52], ["Cd", 2.17, -1.22, -3.54], ["Cd", 0.0, 2.51, -3.55]]}}}, "notes": {"on all the methods": ["Charges from +3 to −1 were calculated, in a supercell of 48 atoms whose images lie 11.1 Å apart. There, at one mean-value k-point, away from Γ, VASP relaxed 41 defect structures with PBEsol, and then, with r²SCAN+rVV10, the best at each charge that the defect held. A relaxation stops, often at its first step in the second functional, once it is predicted to gain under 4 meV more in the first or 8 meV in the second (16 after its first step), and that gain is counted. One that runs out of steps may have up to 50 meV left. The size correction (after Kumagai and Oba) uses a static permittivity of 9.4 to 10.0 by axis. Of the structures in PBEsol, 12 began from random distortions, at charges of +1, 0 and −1. Where PBEsol left other forms near the best there, the lowest few were relaxed in r²SCAN+rVV10 too. Last, four in PBEsol began from the best structure of a nearby charge. That stage found no clearly lower state that is counted. Since the first supercell's size can decide between close structures, one more of them, at a charge of −1, was relaxed in r²SCAN+rVV10 in a larger one too. No clearly lower state came of that.", "Only the nearest neighbours are listed, so longer bonds may be left out.", "Every value leaves out spin–orbit coupling, which in r²SCAN+rVV10 narrows the host's gap by 0.12 eV (11%). It is strong in the 5d shell of Au, so any level or spin that involves that shell is less sure.", "The host was relaxed with its symmetry kept. On a coarser k-mesh that both codes took, VASP's gap with the supercell's PAW files differs from our DFT code's in HSE06 by −0.005 eV (−0.3%), and in DD-RSH-CAM by +0.011 eV (+0.5%).", "DD-RSH-CAM's share of exact exchange comes from the electronic permittivity in r²SCAN, and wasn't made self-consistent. Fitted to the screening in the random-phase approximation on r²SCAN's bands, its inverse range is 1.19 Å⁻¹.", "The search can still miss a lower structure. In 91 settled defects of a random sample, twelve further random starting structures at each charge that they held lowered the least energy at some Fermi level by over 0.1 eV in 11, in r²SCAN's first supercell. The median of those falls was 0.4 eV (17% of the gap), and the largest 1.9 eV. Counting unstable charges too, 27 of 424 states fell by over 0.1 eV. This record's values include no such further random structures.", "To scale any error here, 0.1 eV is 6.3% of this crystal's gap in HSE06. The tests and other runs of ours that the methods' notes cite mostly used earlier builds of the programs."], "on r²SCAN+rVV10": ["Aligned by the mean electrostatic potential, HSE06's valence-band top lies 0.29 eV below r²SCAN+rVV10's, and its conduction-band bottom 0.22 eV above r²SCAN+rVV10's, whose gap is 1.07 eV with the supercell's settings. Unless it is said below, a deep level stays put while those edges move, so its depth changes by that edge's shift.", "With r²SCAN+rVV10, VASP also relaxed the states that are stable or nearly so in a larger supercell, of 96 atoms whose images lie 14.1 Å apart, and corrected them likewise. That changed their energies by +0.06 eV at +1, +0.04 eV at 0, 0.00 eV at 0 with the hole trapped and 0.00 eV at −1. In that cell they and the perfect crystal were last relaxed with four k-points in place of one, which by itself changed their energies by up to 0.04 eV, except that a state with a trapped or a widely spread carrier kept one, and takes that change from a state without it. The results include those changes, while the structures and the relaxation that follows a capture are the first cell's. Any other charge takes the change of the nearest one that was repeated without a trapped carrier. Counting from the valence-band top, the first cell alone gave (+1/0) unsettled at 0.16 eV; (0/−1) at 0.92 eV.", "At the level (0/−1) the hole is localised on and around one Au (one with 4 Se neighbours). Its energy is taken from the orbital that it empties, in the distorted cell with that orbital filled, since r²SCAN would spread it out, and moves with the valence-band top from r²SCAN to HSE06. It isn't known whether the defect can turn positive, since no starting structure put a second hole into the first one's distortion.", "At a charge of −1, it has 4 Se at 2.57 to 2.59 Å, where Cd had 4 Se at 2.64 Å. At a charge of 0 the defect has the localised hole. 42% of its orbital is on one Au, with 33% in all on three Se nearby. The Au's 4 bonds to Se, of 2.57 to 2.59 Å, change by between −0.02 and +0.02 Å.", "The following capture's numbers are only for information, and aren't settled, since the carrier is loosely trapped, and in an earlier test in GaN such a one's emission came out 0.8 eV too low, or 23% of its gap. At a charge of 0 the defect can capture an electron from the conduction-band bottom, which frees 0.65 eV. The atoms then move, by 3.0 amu^½ Å in mass-weighted distance, and give 0.18 eV to phonons, so the emission peaks at 0.47 eV. Of that relaxation, 0.08 eV is the correction for the cell's size, mostly for the ions' polarisation beyond it. The motion and its forces are only those within the cell. By the forces that set off that motion, the phonons' mean energy is 19 meV, and so the Huang–Rhys factor is 9.5. That makes the band 0.14 eV wide at half its height in the cold, and 0.23 eV at 300 K. The two states' parabolas cross 0.31 eV up, which is the classical barrier to capture without light. Any error in HSE06's gap passes into these energies.", "Where Au has a partly filled d or f shell, its levels are less sure, since r²SCAN misplaces such a shell.", "These further numbers aren't settled. A state at a charge of +1 isn't counted, since this method can't put a further, loosely held hole on the same footing as the trapped first one. If it is counted, then by r²SCAN+rVV10's own states, at +3, +2, +1, 0 and −1, without the trapped one, (+1/0) lies 0.26 eV above the valence-band top.", "The size correction reaches 1.5 eV in the first supercell, so the energy at a charge of +3 is less sure. In GaN, two holes that spread as far over their neighbours as this one still came out about 0.2 eV too deep, or 6% of its gap, in the larger supercell.", "The chemical potentials rest on energies at 0 K in r²SCAN+rVV10, by our DFT code, of the elements, the host and any competing phases, each relaxed within its symmetry and searched for lower magnetic states in small cells. Those phases were picked from lists of known and predicted crystals by earlier calculations and learned potentials' estimates, so one may have been missed. Unmeasured cells that seem to be only the host with a little of the guest weren't counted.", "The formation energy depends only on the difference between the two chemical potentials, and other pairs may give the same."], "on HSE06": ["Our DFT code then relaxed the perfect cell and six of the defect's structures in HSE06, on the same lattice but without dispersion forces. The perfect cell's atoms hardly moved. The valence-band top and the gap of 1.58 eV are HSE06's by our DFT code for the crystal's own cell, whose atoms were relaxed likewise, but on a k-mesh and with its symmetry kept. That hardly changed the gap.", "At each structure's end our DFT code searched for a lower electronic state, with the net spin free. The atoms were held in that search, so it can miss a state that is lower only once they have moved. For the states that count it found none more than 0.03 eV lower.", "With r²SCAN+rVV10, VASP also relaxed the states that are stable or nearly so in a larger supercell, of 96 atoms whose images lie 14.1 Å apart, and corrected them likewise. That changed their energies by +0.06 eV at +1, 0.00 eV at 0 and 0.00 eV at −1. In that cell they and the perfect crystal were last relaxed with four k-points in place of one, which by itself changed their energies by up to 0.04 eV, except that a state with a trapped or a widely spread carrier kept one, and takes that change from a state without it. HSE06 wasn't run in that cell, and its energies at those charges are given the same changes. Any other charge takes the change of the nearest one that was repeated without a trapped carrier. Where its own hole is spread and not trapped, that state takes the change of the one without it.", "As the Fermi level rises through the gap, the defect's charge goes from 0 to −1. (0/−1) lies 0.69 eV above the valence-band top and 0.89 eV below the conduction-band bottom. No positive state was found to be stable in the gap (but no starting structure put a second hole into the first one's distortion).", "Counting from the valence-band top, the study from r²SCAN+rVV10's energies, in the same gap, has (0/−1) at 0.93 eV. That study's energy at a charge of 0 isn't plain r²SCAN's, whose self-interaction tends to spread a carrier. The trapped hole's energy is taken from its orbital, as calculated in the same structure without that carrier.", "At a charge of 0, with one unpaired electron and 53% of the atoms' spin on one Au and one Se, it has 4 Se at 2.57 to 2.60 Å, where Cd had 4 Se at 2.64 Å. At a charge of −1, it has 4 Se at 2.60 to 2.63 Å, where Cd had 4 Se at 2.64 Å.", "At a charge of +3 it can rearrange, but the best such structure that was found misses being stable by 0.47 eV where it comes nearest: it has 3 Se at 2.40 to 2.43 Å, where Cd had 4 Se at 2.64 Å (of which 1 Se is now 3.58 Å away), and lies 1.0 Å off the site, and one Se atom has moved 2.5 Å off its site, and two Se have formed a bond of 2.33 Å.", "The defect's own relaxation in HSE06 gained 0.01 eV at +3, 0.01 eV at +2, 0.00 eV at 0 and 0.01 eV at −1. With self-interaction taken out, the study in r²SCAN traps a hole 0.93 eV from the valence-band top, at a charge of 0. Methods can differ by half an eV or more on such a carrier, even on one structure.", "At a charge of 0 the defect can capture an electron from the conduction-band bottom, which frees 0.89 eV. The atoms then move, by 3.1 amu^½ Å in mass-weighted distance, and give 0.20 eV to phonons, so the emission peaks at 0.69 eV. Of that relaxation, 0.08 eV is the correction for the cell's size, mostly for the ions' polarisation beyond it. The motion and its forces are only those within the cell. By the forces that set off that motion, the phonons' mean energy is 19 meV, and so the Huang–Rhys factor is 10. That makes the band 0.15 eV wide at half its height in the cold, and 0.24 eV at 300 K. The two states' parabolas cross 0.60 eV up, which is the classical barrier to capture without light. Any error in HSE06's gap passes into these energies. Stiff modes rule the phonons' mean energy, so the Huang–Rhys factor is a lower bound. This isn't the light of a transition within Au's own d or f shells, which wasn't calculated. This hybrid's light, as it's calculated here, wasn't checked against measurement. This capture's relaxation rests on one k-point in the first supercell, and has no usable check on more. ", "Where Au has a partly filled d or f shell, its levels are less sure, since its starting structures and spins come from semilocal functionals, and a hybrid too can misplace such a shell.", "These further numbers aren't settled. A state at a charge of +1 isn't counted, since a carrier is held only weakly or loosely, and a distortion that wasn't calculated might trap it. If it is counted, then by HSE06's own states, at +3, +2, +1, 0 and −1, (+1/0) lies 0.04 eV above the valence-band top."], "on DD-RSH-CAM": ["Our DFT code then relaxed the perfect cell and seven of the defect's structures in DD-RSH-CAM, on the same lattice but without dispersion forces. The perfect cell's atoms hardly moved. The valence-band top and the gap of 2.10 eV are DD-RSH-CAM's by our DFT code for the crystal's own cell, whose atoms were relaxed likewise, but on a k-mesh and with its symmetry kept. That hardly changed the gap. DD-RSH-CAM's share of exact exchange falls from 100% at short range to 16% at long range, which is the inverse of the crystal's electronic permittivity, and is half way between at 0.4 Å.", "At each structure's end our DFT code searched for a lower electronic state, with the net spin free. The atoms were held in that search, so it can miss a state that is lower only once they have moved. For the states that count it found none more than 0.03 eV lower.", "With r²SCAN+rVV10, VASP also relaxed the states that are stable or nearly so in a larger supercell, of 96 atoms whose images lie 14.1 Å apart, and corrected them likewise. That changed their energies by +0.06 eV at +1, 0.00 eV at 0 and 0.00 eV at −1. In that cell they and the perfect crystal were last relaxed with four k-points in place of one, which by itself changed their energies by up to 0.04 eV, except that a state with a trapped or a widely spread carrier kept one, and takes that change from a state without it. DD-RSH-CAM wasn't run in that cell, and its energies at those charges are given the same changes. Any other charge takes the change of the nearest one that was repeated without a trapped carrier. Where its own hole is spread and not trapped, that state takes the change of the one without it.", "As the Fermi level rises through the gap, the defect's charge seems to go from +2 to 0, then −1. (+2/0) isn't settled: at a charge of +1, a further electron may well be held like the one before it, but this method can't show by how much. Whatever that state's energy, the charges +2 and 0 cross 0.12 eV above the valence-band top and 1.98 eV below the conduction-band bottom. The charge of 0 may not be stable at all, since the state at a charge of +1 may lie lower. (0/−1) isn't settled, and came out 0.87 eV above the valence-band top and 1.23 eV below the conduction-band bottom.", "Counting from the valence-band top, the study from r²SCAN+rVV10's energies, in HSE06's gap of 1.6 eV, has (0/−1) at 0.93 eV. That puts (0/−1) 0.65 eV below HSE06's conduction-band bottom. That study's energy at a charge of 0 isn't plain r²SCAN's, whose self-interaction tends to spread a carrier. The trapped hole's energy is taken from its orbital, as calculated in the same structure without that carrier.", "At a charge of +2, with one unpaired electron and 62% of the atoms' spin on one Se and one Au, it has 3 Se at 2.43 to 2.56 Å, where Cd had 4 Se at 2.64 Å (of which 1 Se is now 3.52 Å away), and lies 1.1 Å off the site, and one Se atom has moved 1.8 Å towards the defect's site, and two Se have formed a bond of 2.35 Å. At a charge of 0, with one unpaired electron and 66% of the atoms' spin on one Au and two Se, it has 4 Se at 2.57 to 2.60 Å, where Cd had 4 Se at 2.64 Å. At a charge of −1, it has 4 Se at 2.61 to 2.64 Å, where Cd had 4 Se at 2.64 Å.", "At a charge of +3 it can rearrange, but the best such structure that was found misses being stable by 0.09 eV where it comes nearest: it has 3 Se at 2.41 Å, where Cd had 4 Se at 2.64 Å (of which 1 Se is now 3.57 Å away), and lies 1.0 Å off the site, and one Se atom has moved 2.5 Å off its site, and two Se have formed a bond of 2.31 Å.", "The defect's own relaxation in DD-RSH-CAM gained 0.02 eV at +3, 0.01 eV at +2, 0.00 eV at 0 and 0.02 eV at −1. With self-interaction taken out, the study in r²SCAN traps a hole 0.93 eV from the valence-band top, at a charge of 0. Methods can differ by half an eV or more on such a carrier, even on one structure.", "The following capture's numbers are only for information, and aren't settled, since its level isn't. At a charge of 0 the defect can capture an electron from the conduction-band bottom, which frees 1.23 eV. The atoms then move, by 3.1 amu^½ Å in mass-weighted distance, and give 0.21 eV to phonons, so the emission peaks at 1.02 eV. Of that relaxation, 0.08 eV is the correction for the cell's size, mostly for the ions' polarisation beyond it. The motion and its forces are only those within the cell. By the forces that set off that motion, the phonons' mean energy is 20 meV, and so the Huang–Rhys factor is 10. That makes the band 0.15 eV wide at half its height in the cold, and 0.25 eV at 300 K. The two states' parabolas cross 1.3 eV up, which is the classical barrier to capture without light. Any error in DD-RSH-CAM's gap passes into these energies.", "Where Au has a partly filled d or f shell, its levels are less sure, since its starting structures and spins come from semilocal functionals, and a hybrid too can misplace such a shell.", "These further numbers aren't settled. A state at a charge of +1 isn't counted, since a carrier is held only weakly or loosely, and a distortion that wasn't calculated might trap it. If it is counted, then by DD-RSH-CAM's own states, at +3, +2, +1, 0 and −1, (+2/+1) lies 0.03 eV above the valence-band top, and (+1/0) lies 0.21 eV above the valence-band top.", "No starting structure put a second hole into the first one's distortion, so a state with two may lie lower than any here, which would deepen its level or add one.", "The search can miss holes that are trapped on separate anions, and the hybrid was given a further start for them only where its notes say so, on one choice of atoms. So a state with several holes may lie lower than any here, by some tenths of an eV or more, which would move or add levels on the valence band's side."]}, "run_times": ["HSE06 single point, with a search for lower states, in our DFT code, 2 runs (48 atoms): 125 to 807 s each on 8 vCPUs (AMD EPYC, Intel Xeon).", "HSE06 relaxation, with a search for lower states, in our DFT code, 7 runs (48 atoms): 126 to 1,273 s each on 8 vCPUs (AMD EPYC, Intel Xeon).", "HSE06 band edges of the host in our DFT code (4 atoms): 13 s on 16 vCPUs (Intel Xeon).", "HSE06 relaxation of the host's own cell in our DFT code (4 atoms): 55 s on 8 vCPUs (Intel Xeon).", "DD-RSH-CAM single point, with a search for lower states, in our DFT code, 2 runs (48 atoms): 155 to 430 s each on 8 vCPUs (AMD EPYC, Intel Xeon).", "DD-RSH-CAM relaxation, with a search for lower states, in our DFT code, 8 runs (48 atoms): 306 to 2,664 s each on 8 vCPUs (AMD EPYC, Intel Xeon).", "DD-RSH-CAM band edges of the host in our DFT code (4 atoms): 105 s on 16 vCPUs (Intel Xeon).", "DD-RSH-CAM relaxation of the host's own cell in our DFT code (4 atoms): 51 s on 8 vCPUs (Intel Xeon).", "HSE06 single point of a reference in our DFT code, 2 runs (1 to 2 atoms): 9 to 24 s each on 8 vCPUs (AMD EPYC).", "r²SCAN+rVV10 single point, with a search for lower states, in our DFT code, 3 runs (48 atoms): 43 to 131 s each on 8 vCPUs (AMD EPYC, Intel Xeon).", "r²SCAN+rVV10 single point of a reference in our DFT code, 2 runs (1 to 2 atoms): 4 s each on 8 vCPUs (AMD EPYC)."]}